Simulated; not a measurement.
{"formula": "Tl4OBrCl", "space_group": "P2_1/m", "property": "Bader charges", "method": {"name": "r²SCAN+rVV10, with Bader's analysis of the density", "program": "our DFT code", "known_error": "In our tests on over 100 crystals, our DFT code's and VASP's mean charges of an element differed by 0.01 e in the median, and by about 0.3 e at most, in perchlorates, where our DFT code's match a calculation with all the electrons."}, "notes": ["A Bader charge is not an oxidation state: in a salt it's usually smaller, and in an alloy it also counts how the atoms share the space.", "Our own script averages the atoms' charges, and gives any maximum of the density on a bond between two like atoms of a non-metal or metalloid to those atoms.", "The values leave out spin–orbit coupling.", "The remaining notes are on the crystal's structure and ground state.", "The gap in r²SCAN+rVV10 is typically 20 to 30% too narrow, by our tests.", "With spin–orbit coupling a gap in r²SCAN+rVV10 is usually too narrow, so it needn't be nearer the real one than the gap without."], "structure": {"cell": {"a": 7.608, "b": 6.889, "c": 8.133, "beta": 105.51}, "sites": [["Tl", "2e", 0.1121, 0.25, 0.3896], ["Tl", "2e", 0.1469, 0.25, 0.8894], ["Tl", "4f", 0.4928, 0.003, 0.286], ["O", "2e", 0.2978, 0.25, 0.6744], ["Br", "2e", 0.6959, 0.25, 0.0493], ["Cl", "2e", 0.8155, 0.25, 0.5754]], "relaxed_in": "r²SCAN+rVV10", "starting_structure": "a calculated one from the Alexandria database"}, "values": {"mean_charges_e": {"Tl": 0.64, "O": -1.17, "Br": -0.67, "Cl": -0.73}, "mean_basin_volumes_Å3": {"Tl": 31.0, "O": 15.3, "Br": 36.3, "Cl": 30.1}}, "ground_state": {"method": "r²SCAN+rVV10", "program": "our DFT code", "energy_above_hull_meV_per_atom": 36, "magnetic_order": "none"}, "run_times": {"this_property": ["Our DFT code, r²SCAN+rVV10 single point with Bader charges (14 atoms, 96 k-points): 7 s on 16 vCPUs (AMD EPYC)."]}}